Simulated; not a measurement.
{"formula": "Ag2HgGeTe4", "space_group": "I-4", "property": "Seebeck coefficient against doping and temperature", "of": {"carriers": "holes"}, "method": {"name": "Boltzmann equation at a constant relaxation time, on r²SCAN's bands with spin–orbit coupling and without rVV10", "program": "The DFT code and BoltzTraP2 26.3.1", "known_error": "In our tests on six undoped semimetals at 300 K, it had the wrong sign in four, and missed the measured coefficients by 9 to 177 μV/K. In later tests with the DFT code on ScAs and WSi₂, whose bands overlap by over 1 eV, it had the right signs, and missed their small coefficients by up to 7 μV/K. In our tests on 18 doped crystals with gaps under 1 eV in r²SCAN, it missed 76 measured coefficients by 24 μV/K in the median, and nine in ten by under 100."}, "notes": ["BoltzTraP2 interpolated the bands from 232 k-points that symmetry leaves distinct, and misses further points near the edges by about 2 meV.", "The undoped values hang on the gap, and the coefficient above all on the assumption that electrons and holes have the same relaxation time.", "Each mass is that of one parabolic band with as many holes and the same conductivity or Seebeck coefficient. Those are of the holes alone, and count the undoped crystal's own among them.", "The values without an axis are for grains of all orientations side by side.", "While one sign of carrier conducts, the coefficient depends on how the relaxation time changes with energy, and not on its length. The second set of values has scattering in proportion to the density of states, which in doped crystals missed measurements by more, nearly always falling short, and sometimes had the wrong sign.", "Doping only moves the Fermi level in the static crystal's bands, which is crude at 10²¹ per cm³. Phonon drag and polarons are left out, and whether the crystal can be so doped or so heated isn't calculated.", "The remaining notes are on the crystal's structure and ground state.", "r²SCAN+rVV10 puts Cu's and Ag's filled d levels too high, so such a compound's gap is typically 0.6 to 1.1 eV too narrow, and can close.", "With spin–orbit coupling a gap in r²SCAN+rVV10 is usually too narrow, so it needn't be nearer the real one than the gap without."], "caution": "Some of these results are doubtful; see the notes after them.", "structure": {"cell": {"a": 6.38, "c": 12.457}, "sites": [["Ag", "2a", 0, 0, 0], ["Ag", "2c", 0, 0.5, 0.25], ["Hg", "2b", 0, 0, 0.5], ["Ge", "2d", 0, 0.5, 0.75], ["Te", "8g", 0.2333, 0.2568, 0.8696]], "relaxed_in": "r²SCAN+rVV10", "starting_structure": "a calculated one, made by putting other elements into a structure from the Materials Project or the Crystallography Open Database and relaxing it with the learned potential PET-OMat"}, "values": {"net_doping_per_cm3": [1e+18, 1e+19, 1e+20, 1e+21], "seebeck_coefficient_microvolt_per_K": {"300 K": [-18, 195, 97, 32], "600 K": [-55, 86, 166, 64], "900 K": [-43, 9, 189, 92]}, "seebeck_coefficient_with_scattering_by_density_of_states_microvolt_per_K": {"300 K": [-63, -145, 30, 3], "600 K": [-34, -70, -84, 7], "900 K": [-26, -39, -94, 3]}, "seebeck_coefficient_by_axis_microvolt_per_K": {"a": {"300 K": [-21, 196, 99, 32], "600 K": [-64, 80, 166, 63], "900 K": [-64, -11, 186, 90]}, "c": {"300 K": [-12, 194, 95, 33], "600 K": [-37, 98, 164, 66], "900 K": [2, 50, 194, 95]}}, "conductivity_over_relaxation_time_1e18_per_ohm_m_s": {"300 K": [0.34, 0.59, 5.0, 39], "600 K": [1.1, 1.1, 4.8, 38], "900 K": [2.4, 2.3, 4.9, 35]}, "conductivity_over_relaxation_time_by_axis_1e18_per_ohm_m_s": {"a": {"300 K": [0.33, 0.56, 4.8, 38], "600 K": [1.1, 1.0, 4.7, 37], "900 K": [2.5, 2.4, 4.7, 34]}, "c": {"300 K": [0.37, 0.65, 5.3, 41], "600 K": [1.1, 1.1, 5.1, 40], "900 K": [2.3, 2.3, 5.1, 37]}}, "undoped_seebeck_coefficient_microvolt_per_K": {"300 K": -67, "600 K": -69, "900 K": -48}, "undoped_seebeck_coefficient_with_scattering_by_density_of_states_microvolt_per_K": {"300 K": -42, "600 K": -29, "900 K": -25}, "undoped_seebeck_coefficient_by_axis_microvolt_per_K": {"a": {"300 K": -70, "600 K": -78, "900 K": -69}, "c": {"300 K": -62, "600 K": -51, "900 K": -3}}, "undoped_conductivity_over_relaxation_time_1e18_per_ohm_m_s": {"300 K": 0.41, "600 K": 1.1, "900 K": 2.4}, "undoped_conductivity_over_relaxation_time_by_axis_1e18_per_ohm_m_s": {"a": {"300 K": 0.4, "600 K": 1.1, "900 K": 2.5}, "c": {"300 K": 0.44, "600 K": 1.2, "900 K": 2.3}}, "undoped_carriers_of_each_sign_per_cm3": {"300 K": 7.2e+17, "600 K": 4.3e+18, "900 K": 1.6e+19}, "fermi_level_below_the_valence_band_top_eV": {"300 K": [-0.06, 0.0, 0.11, 0.39], "600 K": [-0.11, -0.06, 0.08, 0.37], "900 K": [-0.12, -0.1, 0.04, 0.35]}, "conductivity_mass_in_electron_masses": {"300 K": [0.54, 0.54, 0.57, 0.72], "600 K": [0.57, 0.57, 0.59, 0.75], "900 K": [0.61, 0.62, 0.63, 0.8]}, "seebeck_mass_in_electron_masses": {"300 K": [0.67, 0.69, 0.75, 1.1], "600 K": [0.76, 0.76, 0.8, 1.1], "900 K": [0.84, 0.84, 0.87, 1.1]}, "highest_power_factor_over_relaxation_time_1e10_W_per_m_K2_s": {"300 K": 4.7, "600 K": 16, "900 K": 31}, "doping_at_that_power_factor_per_cm3": {"300 K": 9e+19, "600 K": 5e+20, "900 K": 7e+20}, "seebeck_coefficient_at_that_power_factor_microvolt_per_K": {"300 K": 105, "600 K": 85, "900 K": 111}, "with_a_coefficient_of_at_least_100_microvolt_per_K": {"highest_power_factor_over_relaxation_time_1e10_W_per_m_K2_s": {"600 K": 16}, "doping_at_that_power_factor_per_cm3": {"600 K": 4e+20}, "seebeck_coefficient_at_that_power_factor_microvolt_per_K": {"600 K": 100}}, "gap_of_these_bands_eV": 0.01}, "ground_state": {"method": "r²SCAN+rVV10", "program": "dft", "energy_above_hull_meV_per_atom": 7, "magnetic_order": "none"}, "notes_on_the_results": {"notes": ["The undoped crystal's own electrons and holes change the coefficient by 10 μV/K or more up to 10¹⁹ per cm³ at 300 K, up to 10¹⁹ at 600 K and up to 10²⁰ at 900 K, and the second set's often at heavier doping and lower temperature too. Those values, of which some even have their sign reversed, hang on the gap, and on giving electrons and holes the same relaxation time. r²SCAN usually makes a gap too narrow. HSE06 gives these bands a gap of 0.33 eV.", "The bands have next to no gap or overlap, against a gap of 0.12 eV without spin–orbit coupling. A narrow gap or an overlap can change much with the method, and these results with it.", "Within 0.3 eV of their top, the valence bands have maxima at Γ (one valley) and at Γ (one valley, 0.08 eV lower).", "The highest power factor is sought among the dopings of 10¹⁷ to 10²¹ per cm³ that give the coefficient the carriers' own sign, and leave the Fermi level within 0.5 eV of the gap. At 600 K its coefficient is under 100 μV/K in size, so the carriers' own conduction of heat would leave a poor thermoelectric."]}, "run_times": {"this_property": ["r²SCAN single point, 2 runs (8 atoms): 9 s (36 k-points) and 10 s (144 k-points) on 4 vCPUs (AMD EPYC).", "r²SCAN single point with band energies, 3 runs (8 atoms, 5×5×5 k-mesh): from 13 s (bands at 3 k-points) to 38 s (bands at 80 k-points) on 4 vCPUs (AMD EPYC), summing to 65 s.", "r²SCAN+SOC single point with band energies, 4 runs (8 atoms, 75 k-points): from 15 s (bands at 15 k-points) to 52 s (bands at 131 k-points) on 16 vCPUs (AMD EPYC), summing to 2.1 min.", "BoltzTraP2, band interpolation and Boltzmann transport (8 atoms, 10 bands, 232 irreducible k-points): 9 s on 4 vCPUs (AMD EPYC).", "BoltzTraP2, band interpolation and search for valleys (8 atoms, 10 bands, 232 irreducible k-points): 7 s on 4 vCPUs (AMD EPYC).", "Together these used 41 vCPU-minutes."]}}